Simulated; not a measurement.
{"formula": "LuH2", "space_group": "Fm-3m", "property": "relaxed structure and ground state", "method": {"name": "AM05", "program": "VASP 6.6.1", "in_general": "The crystal is relaxed with density functional theory in VASP, a plane-wave PAW code, using AM05, a GGA functional, with spin. DFT starts from a learned potential's guess (PET-MAD or PET-OMat) where that lies near the starting structure, and from the starting structure too where the guess goes far. A few collinear magnetic orders are tried wherever a moment survives, and the relaxation keeps the starting symmetry unless such an order lowers it. All this is at 0 K, for perfectly ordered crystals, without zero-point energy, spin–orbit coupling, a Hubbard U or long-range dispersion forces. VASP gives the energies, forces and stresses, and our own optimiser moves the atoms and the cell, with the stress corrected for the finite cutoff.", "caveats": ["H₂ and N₂ may have been run in smaller boxes in this functional, which moves their energies by about 4 and 3 meV per atom."]}, "values": {"volume_Å3_per_atom": 10.24, "density_g_per_cm3": 9.57, "formation_energy_eV_per_atom": -0.667, "band_gap_eV": 0.0, "magnetic_order": "none"}, "structure": {"cell": {"a": 4.971}, "sites": [["Lu", "4a", 0, 0, 0], ["H", "8c", 0.25, 0.25, 0.25]], "relaxed_in": "AM05", "starting_structure": "a measured one from the Crystallography Open Database", "before_relaxation": {"space_group": "Fm-3m", "cell": {"a": 5.033}, "sites": [["Lu", "4a", 0, 0, 0], ["H", "8c", 0.25, 0.25, 0.25]]}}, "measured": ["Measured at an unlisted temperature: a = 5.033 Å (Wyckoff, Crystal Structures, volume 1, 1963; COD 9009021). The relaxed volume is 3.6% smaller."], "notes_on_the_results": {"notes": ["Relaxed LuH₂: space group Fm-3m, 3 atoms in the primitive cell, 10.24 Å³ per atom, 9.57 g/cm³", "Neighbours: Lu has 8 H at 2.15 Å and 12 Lu at 3.52 Å [LuH₈ cube]. H has 4 Lu at 2.15 Å.", "Formation energy: −0.667 eV per atom, from hcp Lu (space group P6_3/mmc) and H₂ molecules.", "Magnetism: no moments. No lower state came from starting with parallel spins.", "Band gap (AM05): none, so it is a metal. The density of states at the Fermi level, averaged over about 0.1 eV, is 0.19 per eV per atom."]}, "run_times": {"this_calculation": ["VASP, AM05 single point, 3 runs (3 atoms, light settings): from 10 s (6×6×6 k-mesh, spin-polarised) to 14 s (9×9×9 k-mesh, spin-polarised) on 16 vCPUs, summing to 35 s.", "The learned potential PET-OMat, finite-difference Hessian to precondition DFT's relaxation, 2 runs (3 atoms): 6 to 7 s each on 4 vCPUs (Intel Xeon).", "VASP, AM05 relaxation, 2 runs (3 atoms, 3 steps): 26 s (9×9×9 k-mesh) and 67 s (15×15×15 k-mesh) on 16 vCPUs (AMD EPYC).", "VASP, AM05 single point with band energies (3 atoms, 11×11×11 k-mesh, bands at 132 k-points): 28 s on 16 vCPUs (AMD EPYC).", "Together these used 42 vCPU-minutes."]}}